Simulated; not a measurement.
{"formula": "Co3NbO8", "space_group": "Cc", "property": "band gap", "method": {"name": "HSE06, without phonons or spin–orbit coupling", "program": "dft", "known_error": "In our tests on 44 magnetic insulators of 3d metals, HSE06 missed the measured gap, mostly an edge of absorption, by 0.7 eV on average, and was usually too wide."}, "notes": ["Coordinates of k are in the reciprocal axes of the conventional cell.", "The remaining notes are on the crystal's structure and ground state.", "r²SCAN+U can choose the wrong magnetic order, or give one to a crystal that really has none."], "values": {"band_gap_eV": 2.23, "gap_type": "direct", "valence_top_at": "zone-boundary point k = (0.5, 0.5, 0)", "conduction_bottom_at": "zone-boundary point k = (0.5, 0.5, 0)", "least_direct_gap_eV": 2.23, "sizes_of_the_largest_moments_within_atomic_spheres_μB": {"Co": 1.06}}, "structure": {"cell": {"a": 5.659, "b": 9.698, "c": 9.093, "beta": 90.23}, "sites": [["Co", "4a", 0, 0.087, 0], ["Co", "4a", 0.0051, 0.4129, 0.5001], ["Co", "4a", 0.2516, 0.1656, 0.5022], ["Nb", "4a", 0.2451, 0.337, 0.7834], ["O", "4a", 0.0057, 0.0781, 0.3878], ["O", "4a", 0.0333, 0.2542, 0.6194], ["O", "4a", 0.2491, 0.1661, 0.8884], ["O", "4a", 0.2515, 0.3274, 0.3965], ["O", "4a", 0.2537, 0.0001, 0.5994], ["O", "4a", 0.2595, 0.481, 0.6147], ["O", "4a", 0.4788, 0.2575, 0.6152], ["O", "4a", 0.496, 0.0799, 0.3845]], "relaxed_in": "r²SCAN+U (U = 2.3 eV on Co)", "starting_structure": "a calculated one from the Materials Project"}, "ground_state": {"method": "r²SCAN+U", "program": "dft", "energy_above_hull_meV_per_atom": 164, "band_gap_eV": 1.3, "magnetic_order": "antiferromagnetic"}, "notes_on_the_results": {"notes": ["The conduction bands are as low at the zone-boundary point k = (0.5, 0.5, −0.5), to within 0.01 eV."]}, "run_times": {"this_property": ["HSE06 single point with band energies (24 atoms, 30 k-points, bands at 6 k-points, spin-polarised): 2.3 min on 16 vCPUs (AMD EPYC)."]}}